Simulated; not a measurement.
{"formula": "Bi2Te3", "space_group": "R-3m", "property": "point defect", "of": {"defect": "Sn on Bi's site"}, "method": {"name": "HSE06 supercell at one k-point, with the atoms relaxed from where r²SCAN+rVV10 left them after a search in PBEsol, and corrected for its size, with r²SCAN+rVV10's changes of energy in a larger supercell of 95 atoms", "program": "VASP 6.6.1, with our DFT code for the band gap and the permittivities, and pydefect 0.10.1 for the correction", "known_error": "Twenty donors' levels were 0.13 eV from measured ones on average, but the eight deeper than 0.1 eV were 0.3 off and the worst 1.2; those tests had no larger supercell and no relaxation in the hybrid."}, "notes": ["Charges from +1 to −1 were calculated, in a supercell of 50 atoms whose images lie 11.6 Å apart. There, at one mean-value k-point, away from Γ, VASP relaxed 13 defect structures with PBEsol, and then, with r²SCAN+rVV10, the best at each charge that the defect held. A relaxation stops, often at its first step in the second functional, once it is predicted to gain under 4 meV more in the first or 8 meV in the second, and that gain is counted. One that runs out of steps may have up to 50 meV left. The size correction (after Kumagai and Oba) uses a static permittivity of 23 to 101 by axis.", "Only the nearest neighbours are listed, so longer bonds may be left out.", "The remaining notes are on the crystal's structure and ground state.", "The ground state's two gaps alone don't show whether spin–orbit coupling has inverted the bands.", "Without spin–orbit coupling, the gap in r²SCAN+rVV10 of a compound of Pb, Bi or Po can be far wider than the real one, as it is in PbTe and Bi₂Te₃.", "With spin–orbit coupling a gap in r²SCAN+rVV10 is usually too narrow, unless the bands are inverted, so it needn't be nearer the real one than the gap without."], "caution": "Some of these results are doubtful; see the notes after them.", "structure": {"cell": {"a": 4.393, "c": 31.468}, "sites": [["Bi", "6c", 0, 0, 0.3982], ["Te", "3a", 0, 0, 0], ["Te", "6c", 0, 0, 0.2141]], "relaxed_in": "r²SCAN+rVV10", "starting_structure": "a measured one from the Crystallography Open Database"}, "values": {"host_band_gap_eV": 0.87, "stable_charges": [0, -1], "further_charges_may_be_stable": true, "transition_levels": [{"charges": "0/-1", "above_valence_band_eV": null, "below_conduction_band_eV": null}]}, "ground_state": {"method": "r²SCAN+rVV10", "program": "our DFT code", "energy_above_hull_meV_per_atom": 0, "magnetic_order": "none"}, "notes_on_the_results": {"notes": ["VASP then relaxed the perfect cell and three of the defect's structures in HSE06, on the same lattice but without dispersion forces. The perfect cell's atoms moved by up to 0.04 Å, which gained 0.05 eV, and the defect's structures were given the same moves beforehand. The valence-band top is the perfect cell's highest level, moved by r²SCAN's step from its k-point to the true top. The gap of 0.87 eV is HSE06's by our DFT code on r²SCAN's structure, plus the 0.01 eV by which relaxing widened it at the cell's k-point. These values leave out spin–orbit coupling, which narrows the ground state's gap by 0.63 eV.", "A carrier is widely spread in the hybrid. In so small a cell its exchange with itself and the size correction then make its level too deep, so that isn't settled. In our tests such acceptors came out 0.15 to 0.35 eV deeper than measured.", "With r²SCAN+rVV10, VASP also relaxed the states that are stable or nearly so in a larger supercell, of 95 atoms whose images lie 15.2 Å apart, and corrected them likewise. That changed their energies by +0.02 eV at 0 and +0.01 eV at −1. HSE06 wasn't run in that cell, and its energies at those charges are given the same changes.", "As the Fermi level rises through the gap, the defect's charge goes from 0 to −1. (0/−1) isn't settled, and came out 0.21 eV above the valence-band top and 0.66 eV below the conduction-band bottom. No positive state was found to be stable in the gap.", "Counting from the valence-band top, the study from r²SCAN+rVV10's energies, in HSE06's gap of 0.86 eV on r²SCAN's structure, has (0/−1) at 0.08 eV.", "At a charge of −1, it has 6 Te at 3.05 to 3.28 Å, where Bi had 6 Te at 3.05 to 3.24 Å. At a charge of 0, with one unpaired electron and 50% of the atoms' spin on one Sn and three Te, it has 6 Te at 2.98 to 3.25 Å, where Bi had 6 Te at 3.05 to 3.24 Å.", "The defect's own relaxation in HSE06 gained 0.01 eV at 0 and 0.01 eV at −1. At a charge of 0 a carrier has a wide orbital, which in so small a cell gains up to 0.07 eV too much by exchange with itself, so it may be bound that much less.", "The following capture's numbers are only for information, and aren't settled, since its level isn't. At a charge of 0 the defect can capture an electron from the conduction-band bottom, which frees 0.66 eV. The atoms then move, by 2.4 amu^½ Å in mass-weighted distance, and give 0.13 eV to phonons, so the emission peaks at 0.53 eV. Of that relaxation, 0.05 eV is the correction for the cell's size, mostly for the ions' polarisation beyond it. The motion and its forces are only those within the cell. By the forces that set off that motion, the phonons' mean energy is 14 meV, and so the Huang–Rhys factor is 9.8. That makes the band 0.10 eV wide at half its height in the cold, and 0.20 eV at 300 K. The two states' parabolas cross 0.52 eV up, which is the classical barrier to capture without light. Any error in HSE06's gap passes into these energies.", "These further numbers aren't settled. A state at a charge of +1 isn't counted, since a carrier is held only weakly or loosely, and a distortion that wasn't calculated might trap it. If it is counted, then by HSE06's own states, at +1, 0 and −1, (+1/−1) lies 0.23 eV above the valence-band top. The energy of so spread a hole depends on the cell. At its one k-point, the perfect crystal's highest filled level lies 0.14 eV below the valence-band top, and the hole gains up to 0.07 eV by exchange with itself.", "The remaining notes are on the crystal's structure and ground state.", "Learned potentials relaxed some other structures of this formula and put them higher, and DFT didn't calculate them, so one may still be lower."]}, "run_times": {"this_property": ["Our DFT code, r²SCAN single point, 2 runs (5 atoms): 4 s (64 k-points) and 5 s (338 k-points) on 4 vCPUs (AMD EPYC).", "Our DFT code, r²SCAN single point with band energies, 3 runs (5 atoms): from 5 s (144 k-points, bands at 23 k-points) to 10 s (144 k-points, bands at 94 k-points) on 4 vCPUs (AMD EPYC), summing to 21 s.", "Our DFT code, HSE06 single point with band energies (5 atoms, 100 k-points, bands at 6 k-points): 66 s on 16 vCPUs (AMD EPYC).", "Our DFT code, r²SCAN DFPT Γ-point phonons, permittivity and Born charges with their ground state (5 atoms, 338 k-points, 3,136-point k-mesh for the density and further k-points of its own for the field's response): 84 s on 16 vCPUs (AMD EPYC).", "pydefect, finite-size charge corrections, 17 runs: 2 to 3 s each on 4 vCPUs, summing to 36 s.", "Its runs, timed or not, include those on the perfect crystal, and the semilocal search for the defect's structures."]}}